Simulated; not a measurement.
{"material": "amorphous Ta₆₀Ti₄₀ oxide", "nominal_atomic_percent": {"O": 69.7, "Ta": 18.18, "Ti": 12.12}, "how_its_cells_were_made": "The learned potential PET-MAD-S 1.6 cooled 6 melts of about 99 atoms (starting temperature 3900 to 4400 K) at 86 to 96 K/ps, with its pressure corrected to DFT's, to 45% of their starting temperature, and then to 300 K in a few ps. VASP, in r²SCAN+rVV10 without spin, then relaxed each glass's atoms and volume at 0 K. Springs kept the hot anions from pairing. So fast a quench leaves more disorder than a real glass has, and the composition may really crystallise or unmix.", "cell": "Number 6 of 6. One cell's values scatter about the glass's.", "atoms_in_the_cell": {"O": 69, "Ta": 18, "Ti": 12}, "structure": {"method": "A learned potential's quench, last relaxed in r²SCAN+rVV10 by our DFT code.", "cubic_cell_side_angstrom": 10.719, "positions_angstrom": {"O": [[10.31, 4.82, 10.32], [9.76, 7.09, 8.87], [0.31, 2.51, 2.63], [1.65, 2.56, 8.63], [6.58, 0.72, 7.87], [9.04, 1.5, 6.93], [9.73, 0.14, 1.63], [7.8, 10.3, 10.03], [8.71, 3.11, 1.07], [2.12, 3.86, 4.32], [1.08, 6.63, 5.99], [6.19, 3.53, 1.24], [9.89, 4.98, 2.86], [4.2, 2.83, 5.62], [6.7, 2.96, 6.76], [1.3, 6.92, 3.35], [7.19, 2.1, 9.89], [3.31, 3.93, 10.04], [7.52, 4.23, 3.93], [4.07, 1.57, 7.7], [3.66, 6.96, 2.27], [6.37, 7.37, 4.83], [8.83, 5.3, 6.57], [5.52, 2.2, 3.51], [2.37, 6.09, 9.56], [4.78, 4.9, 3.77], [7.16, 7.99, 9.32], [1.67, 1.77, 6.15], [6.28, 8.95, 6.89], [0.39, 7.73, 1.08], [4.7, 9.57, 9.21], [3.11, 10.15, 5.64], [5.05, 6.71, 10.59], [3.0, 4.66, 7.33], [0.51, 9.24, 6.01], [4.97, 9.18, 3.7], [0.45, 4.73, 7.98], [8.31, 1.66, 3.59], [10.24, 3.53, 5.09], [2.42, 10.59, 9.05], [8.52, 8.22, 0.7], [5.77, 0.27, 5.3], [4.36, 1.28, 10.51], [8.34, 3.95, 8.8], [0.93, 2.78, 0.14], [10.48, 0.68, 4.7], [9.73, 1.44, 9.72], [1.92, 9.63, 3.01], [3.67, 6.95, 5.16], [1.47, 5.07, 1.19], [4.08, 0.02, 1.94], [6.93, 0.97, 1.56], [2.45, 8.22, 7.59], [0.44, 0.22, 7.82], [10.68, 9.74, 10.19], [8.5, 9.8, 5.29], [10.32, 9.08, 3.22], [7.67, 5.73, 0.1], [9.38, 6.88, 4.59], [2.55, 8.74, 0.64], [3.62, 3.18, 1.8], [8.82, 9.55, 7.93], [1.73, 0.39, 0.63], [5.73, 9.15, 0.77], [5.65, 4.22, 9.63], [6.38, 6.86, 2.32], [2.71, 1.45, 3.76], [4.55, 6.61, 7.8], [7.4, 9.69, 3.19]], "Ta": [[9.1, 10.7, 3.49], [0.86, 1.11, 9.7], [6.44, 9.65, 8.6], [4.27, 5.63, 9.34], [9.18, 8.65, 9.66], [2.02, 9.94, 7.12], [0.64, 9.54, 1.44], [6.81, 7.34, 0.57], [3.56, 10.21, 10.68], [9.04, 4.93, 4.69], [3.81, 3.24, 3.67], [0.27, 7.76, 4.62], [10.49, 3.92, 1.46], [0.87, 2.34, 4.46], [1.36, 4.36, 9.65], [6.57, 9.23, 5.03], [2.84, 6.51, 6.73], [4.94, 6.75, 3.62]], "Ti": [[8.31, 1.08, 0.21], [4.59, 2.97, 0.27], [1.93, 6.8, 1.6], [9.69, 10.57, 6.67], [9.52, 5.33, 8.27], [5.45, 1.65, 6.45], [7.38, 3.98, 10.49], [5.88, 10.26, 2.12], [7.79, 2.27, 7.99], [2.88, 2.76, 7.06], [3.31, 10.41, 3.72], [7.03, 2.76, 2.8]]}}, "density": {"method": "The volume that VASP's r²SCAN+rVV10 gave after the learned potential's quench.", "known_error": "It was 4% from the measured density (root mean square) in 45 oxide glasses and dense films.", "g_per_cm3": 6.65}, "thermal_conductivity": {"method": "Calculated by the harmonic theory of Allen and Feldman, in r²SCAN+rVV10 without spin, by our plane-wave PAW DFT code. That relaxed the cell's atoms again at its volume, to 0.003 eV/Å, and found its force constants by perturbation theory, at 500 eV and Γ. They were interpolated to 4×4×4 wavevectors, with the long-ranged forces of the Born charges. A mode's diffusivity sums its couplings to the others by the heat flux, and we gave that sum's delta function a Gaussian's standard deviation of 1.2 meV, which is four spacings of the lower half of the modes. The modes have Bose–Einstein statistics, and the structure is frozen at every temperature. Anharmonicity, the long free paths of sound waves, any electrons' heat and a film's interfaces are left out.", "known_error": "It usually reads low, and it failed its check on films. For about 55 bulk oxide glasses at room temperature, it gave a median 0.8 of the measured value, and 0.65 to 1.1 for eight in ten. About a quarter of those were measured as diffusivities, which we multiplied by our own heat capacities. For 19 oxide and nitride films the median was 0.8 too, but that range was 0.5 to 1.6, and it predicted the changes between one laboratory's films no better than assuming none. In–Zn and In–Ga–Zn oxides read 0.45 to 0.75, and no oxide of Hf or Zr could be checked. Other temperatures are nearly unchecked, and the cold values can be much lower still, as Si₃N₄'s was at 100 K.", "cautions": ["Some of these results are doubtful; see the notes after them."], "at_300_k_w_per_m_k": 0.818, "along_x_y_and_z_at_300_k_w_per_m_k": [0.814, 0.753, 0.886], "by_temperature_w_per_m_k": {"100 K": 0.387, "150 K": 0.542, "200 K": 0.661, "250 K": 0.751, "300 K": 0.818, "400 K": 0.906, "500 K": 0.957, "600 K": 0.989}, "notes_on_the_results": {"cautions": ["In this cell, some interpolated modes away from Γ are imaginary, and are left out."]}}, "dielectric_response": {"method": "Perturbation theory in r²SCAN+rVV10 by our DFT code, on a shifted 2×2×2 mesh, with the ions' part from the harmonic modes at Γ. One soft mode can dominate that part in a cell.", "known_error": "These weren't themselves checked against measurements. In 356 oxide cells both constants were a median 2% above those of a method in VASP, whose static constant erred by about 25% against measured oxides. That one was 1.6 to 1.8 times too high for five of nine films with much La or Zr, and only 0.4 to 0.6 of the four highest measured constants, those of Nb₂O₅, SrTa₂O₆, LaLuO₃ and a bismuth borate.", "electronic_dielectric_constant": 4.89, "static_dielectric_constant": 26.8, "mean_born_charges_e": {"O": -2.59, "Ta": 6.51, "Ti": 5.15}}, "run_times": ["r²SCAN+rVV10 relaxation, perturbation theory with a field and Allen–Feldman sums in our DFT code (99 atoms): 575 s on 16 vCPUs (AMD EPYC)."]}